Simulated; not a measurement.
{"subject": "Segregation of Cl in place of Si to the metastable form of the coincidence interface of C54 TiSi2(001) with N-terminated TiN(111)", "series": ["Guests in place of Si at the metastable form of the coincidence interface of C54 TiSi2(001) with N-terminated TiN(111), in which the guest changes", "Cl in place of Si at the interfaces of TiSi2 (C54), in which the other material or the faces that meet changes"], "method": "Plane-wave PAW r²SCAN, at a cutoff of 510 eV, with no spin–orbit coupling, zero-point energy or entropy. The periodic cell has 253 sites and one guest for every 1.38 nm² of the interface, 12.6 Å from its images. Its size is fixed, and its second interface, whose atoms are held, is 11.9 Å away across the TiSi2. The learned potential PET-MAD proposed forms at the interface from 110 starts. r²SCAN relaxed 8 of those forms, mostly the likeliest to be lowest. The perfect crystal, in a cell of 96 sites, was searched likewise. Throughout, the perfect crystal included, the guest replaces one Si atom. It may prefer another sort of site, which isn't compared here. A guest beside a vacancy wasn't tried, and a large one may lie lower there. Nor was it tried on the sites of the TiN or inside that, where it may lie lower. Relaxations ran to 0.015 eV/Å, looser than the program's default, on 4 k-points with a Gaussian smearing of 0.25 eV. Each energy is a single point on 21 k-points, at a smearing of 0.15 eV, with a search for lower electronic states, extrapolated to no smearing. In those the program solves a few k-points and interpolates to the rest, which isn't its default, and the search's trials take a coarser mesh. The other cells' meshes are about as dense. The other methods are such single points on r²SCAN's lowest structures, scaled to their own volume of TiSi2: PBEsol (480 eV, lengths × 0.996) and RPBE (480 eV, lengths × 1.0114). Neighbours are an element's atoms up to 1.25 times as far as its nearest. A segregation energy is a form's energy less that of the guest's lowest form in the perfect crystal, so a negative one means that the interface binds it. Whether the guest would dissolve or precipitate isn't tested.", "known_errors": "In our tests on 6 cases at interfaces, twice the area moved the lowest segregation energy by 0.04 eV on average (8% of the mean size, and at most 0.11 eV), and the change in the work of separation by 0.07 eV on average (8% of the mean size, and at most 0.18 eV). Harder searches on other potentials found a form over 0.05 eV lower, in the bulk or at the interface, in none of 20 random cases, and on the faces in 4 of 20. None of those tests had a compound wire or SiO2. ", "lab_check": "Too few measurements could be compared to pass or fail our segregation energies at interfaces. Against the only one, a loosely measured enthalpy at Al's interface with Al₂O₃, r²SCAN bound the guest too weakly, by 57% of the measured size.", "clean_interface": {"method": "r²SCAN", "surface_cells_of_wire_and_partner": [7, 19], "angle_between_their_shortest_lattice_vectors_deg": 4.2, "wire_strain_percent": 0, "partner_principal_strains_percent": [-3.1, -3.6], "wire_thickness_A": 11.9, "partner_thickness_A": 9.1, "wire_atoms_in_a_full_layer": 21, "wire_atoms_added_at_the_interface": -6, "wires_outer_layers": [{"atoms": 15, "spacing_from_the_partners_first_layer_A": 1.22}], "pairs_across_the_interface": {"Si-N": {"shortest_A": 1.71, "within_2.18_A": {"pairs_per_nm2": 15.3, "mean_A": 1.82}}, "Si-Ti": {"shortest_A": 2.61, "within_3.25_A": {"pairs_per_nm2": 13.1, "mean_A": 2.88}}, "Ti-N": {"shortest_A": 1.96, "within_2.77_A": {"pairs_per_nm2": 10.9, "mean_A": 2.06}}, "Ti-Ti": {"shortest_A": 2.81, "within_3.84_A": {"pairs_per_nm2": 10.9, "mean_A": 2.97}}}, "work_of_separation_J_m2": 3.77, "parted_face": "The faces keep the interface's own arrangement or number of atoms, so they aren't both perfect.", "work_of_adhesion_against_a_perfect_face_J_m2": 3.34, "work_of_parting_one_layer_within_the_wire_J_m2": 2.65, "found_by": "learned potentials' searches over translations and the number of the wire's formula units, with the lowest forms relaxed in r²SCAN. The orientation and termination were chosen, and the interface was kept sharp.", "antisites": "The clean interface already has Ti near a site of the crystal's Si (0.5 Å from the plane). Sites here are named by their atoms in the clean cell. So a guest or vacancy in such an atom's place is really on the other sublattice, and its binding includes that antisite's removal, while the other element in its place restores the crystal's order."}, "doubts": ["Some of these results are doubtful; see the notes after them."], "in_the_perfect_crystal": [{"form": "in place of Si", "r²SCAN": {"site_without_the_guest": {"neighbours": "5 Si at a mean 2.66 Å and 5 Ti at a mean 2.67 Å", "Voronoi_volume_A3": 13.9}, "guest_to_neighbours_A": {"Ti": [2.49, 2.5, 2.67, 2.67, 2.75], "Si": [2.79, 2.79, 2.79, 2.94, 2.94, 3.22, 3.22, 3.24, 3.24]}, "guest_Voronoi_volume_A3": 14.9, "largest_move_of_the_host_A": 0.28, "guest_Bader_charge_e": -0.83}}], "at_the_interface": [{"form": "in place of Si, 2.7 Å from the plane (the roomiest site)", "such_places_per_nm2": 0.73, "r²SCAN": {"site_without_the_guest": {"neighbours": "5 Si at a mean 2.65 Å and 4 Ti at a mean 2.71 Å", "Voronoi_volume_A3": 16.2}, "guest_to_neighbours_A": {"Ti": [2.57, 2.62, 2.71, 2.83], "Si": [2.87, 2.89, 2.98, 3.02, 3.22, 3.32, 3.37], "N": [3.46, 3.7, 3.89, 4.2]}, "guest_Voronoi_volume_A3": 19.0, "largest_move_of_the_host_A": 1.0, "guest_Bader_charge_e": -0.75, "segregation_energy_eV": -1.39}}, {"form": "in place of Si, 2.7 Å from the plane", "such_places_per_nm2": 0.73, "r²SCAN": {"site_without_the_guest": {"neighbours": "5 Si at a mean 2.76 Å and 5 Ti at a mean 2.71 Å", "Voronoi_volume_A3": 15.6}, "guest_to_neighbours_A": {"Ti": [2.49, 2.58, 2.64, 2.65, 2.89], "Si": [2.86, 2.9, 2.97, 3.04, 3.18, 3.3, 3.39], "N": [3.41, 3.76, 3.92]}, "guest_Voronoi_volume_A3": 16.9, "largest_move_of_the_host_A": 0.23, "guest_Bader_charge_e": -0.83, "segregation_energy_eV": -1.24}}, {"form": "in place of Si, 2.9 Å from the plane", "such_places_per_nm2": 0.73, "r²SCAN": {"site_without_the_guest": {"neighbours": "5 Si at a mean 2.77 Å and 5 Ti at a mean 2.63 Å", "Voronoi_volume_A3": 14.6}, "guest_to_neighbours_A": {"Ti": [2.38, 2.53, 2.54, 2.69, 2.73], "Si": [2.87, 2.88, 2.91, 3.05, 3.22, 3.22, 3.29, 3.51, 3.58], "N": [3.29, 3.72]}, "guest_Voronoi_volume_A3": 15.7, "largest_move_of_the_host_A": 0.24, "guest_Bader_charge_e": -0.85, "segregation_energy_eV": -1.21}}, {"form": "in place of Si, 2.7 Å from the plane", "such_places_per_nm2": 0.73, "r²SCAN": {"site_without_the_guest": {"neighbours": "4 Si at a mean 2.72 Å, 6 Ti at a mean 2.73 Å and 2 N at a mean 3.77 Å", "Voronoi_volume_A3": 15.6}, "guest_to_neighbours_A": {"Ti": [2.51, 2.64, 2.65, 2.66, 2.82, 2.84], "Si": [2.92, 2.95, 3.02, 3.03, 3.36, 3.39, 3.45, 3.65], "N": [3.17]}, "guest_Voronoi_volume_A3": 16.6, "largest_move_of_the_host_A": 0.27, "guest_Bader_charge_e": -0.84, "segregation_energy_eV": -0.99}}, {"form": "in place of Si, 2.7 Å from the plane", "such_places_per_nm2": 0.73, "r²SCAN": {"site_without_the_guest": {"neighbours": "4 Si at a mean 2.56 Å and 4 Ti at a mean 2.71 Å", "Voronoi_volume_A3": 15.2}, "guest_to_neighbours_A": {"Ti": [2.57, 2.63, 2.68, 2.74], "Si": [2.9, 2.92, 2.93, 3.02, 3.33, 3.35, 3.37, 3.38, 3.39, 3.49], "N": [3.42, 3.77, 3.85]}, "guest_Voronoi_volume_A3": 18.4, "largest_move_of_the_host_A": 1.46, "guest_Bader_charge_e": -0.75, "segregation_energy_eV": -0.96}}, {"form": "in place of Si, 1.4 Å from the plane", "such_places_per_nm2": 0.73, "r²SCAN": {"site_without_the_guest": {"neighbours": "2 N at a mean 1.86 Å and 4 Si at a mean 2.71 Å", "Voronoi_volume_A3": 12.7}, "guest_off_that_site_A": 0.93, "guest_to_neighbours_A": {"Si": [2.32, 2.41], "Ti": [2.6, 2.79, 3.03], "N": [2.72, 2.76, 2.76]}, "guest_Voronoi_volume_A3": 16.9, "largest_move_of_the_host_A": 0.45, "guest_Bader_charge_e": -0.75, "segregation_energy_eV": -0.8}}, {"form": "in place of Si, 1.2 Å from the plane (the tightest site)", "such_places_per_nm2": 0.73, "r²SCAN": {"site_without_the_guest": {"neighbours": "3 N at a mean 1.84 Å", "Voronoi_volume_A3": 11.3}, "guest_off_that_site_A": 1.11, "guest_to_neighbours_A": {"Ti": [2.21, 2.46, 2.48], "N": [2.51, 2.6, 3.09], "Si": [2.77, 2.89, 3.09, 3.15, 3.43]}, "guest_Voronoi_volume_A3": 15.1, "largest_move_of_the_host_A": 0.45, "guest_Bader_charge_e": -0.73, "segregation_energy_eV": -0.31}}], "lowest_form": {"segregation_energy_eV": {"r²SCAN": -1.39, "PBEsol": -1.29, "RPBE": -1.41}, "agreement": "The methods agree on the sign. In r²SCAN, PBEsol and RPBE the interface binds the guest. They span 0.12 eV, or 9% of the largest."}, "cohesion": {"method": "The cell is parted between its two materials by 13 Å of vacuum, with a dipole correction, and relaxed. The change in the work of separation is the guest's energy on the faces less that in its lowest form at the interface (Rice and Wang's measure), so a positive one strengthens it and a negative one embrittles it. This is ideal brittle parting, with no plasticity, and it matters only as far as the guest gathers there. r²SCAN relaxed 11 of the potential's forms on the faces. The two materials stay joined at the cell's second interface.", "lab_check": "This sort missed its lab check, of the sign of a guest's effect on adhesion. With the guest in the lowest form that counted on either face, r²SCAN (in some cases r²SCAN+rVV10) had the right sign in 12 of 13 cases where it lowers a measured adhesion, and in 6 of 11 where it raises one (3 of 11 before we found values on oxides' faces unsound, and stopped counting them). With the guest kept on the wire's face those were 9 of 13 and 9 of 11. Most of the measurements are loose, and a bare face can be far more reactive than a real one.", "doubts": ["Some of these results are doubtful; see the notes after them."], "with_the_guest_on_the_face_of_the_wire": {"form": "0.8 Å beyond the outermost plane of the face of TiSi2, with one Si site left empty 1.8 Å away", "r²SCAN": {"site_without_the_guest": {"neighbours": "1 Si at a mean 2.37 Å and 4 Ti at a mean 2.61 Å"}, "guest_off_that_site_A": 1.81, "guest_to_neighbours_A": {"Ti": [2.39, 2.46]}, "largest_move_of_the_host_A": 0.38, "guest_Bader_charge_e": -0.73, "change_in_work_function_eV": 0.03, "segregation_energy_eV": -4.51}, "change_in_work_of_separation_eV_per_guest": {"r²SCAN": -3.12, "PBEsol": -2.86, "RPBE": -3.03}, "at_this_coverage": {"r²SCAN": {"J_m2": -0.36, "percent_of_the_clean_work": -9.6}}, "agreement": "The methods agree on the sign. In r²SCAN, PBEsol and RPBE it lowers the work of this parting, which may not be the easiest. They span 0.26 eV, or 8% of the largest."}, "with_the_guest_on_the_face_of_the_other_material": "No form there counted, so there's no value, though that parting may be the easier one.", "notes_on_the_results": {"doubts": ["Relaxed again without the guest, the host of the form on the TiSi2 ends in another form, 0.76 eV below the clean parted cell in r²SCAN. The guest's energies there count from that host. If it takes that form only once the guest has gone, they're too high by as much.", "In r²SCAN, on the faces, the cell without the guest is magnetic, which may be an artefact.", "The clean TiSi2 parts more easily within itself, so this isn't where the joint would break, and its own atoms may also gain by staying on the other face.", "So its faces are metastable, and the value of a guest that disturbs them is unsure by up to about 1.8 eV."]}}, "structure": {"about": "The lowest form at the interface, relaxed in r²SCAN, in Å, from the guest outwards. The interface is normal to z.", "cell": [[11.873, 4.132, 0.0], [2.315, 12.397, 0.0], [0.235, 0.012, 21.025]], "atoms": "Cl 0.00 0.00 0.00; Ti 2.22 -1.28 -0.21; Ti -0.09 -1.23 -2.32; Ti -2.34 -1.33 -0.21; Ti -0.13 2.82 -0.25; Si 2.39 1.59 -0.13; Si -0.22 -2.87 -0.26; Si -0.13 1.58 -2.53; Si -2.58 1.53 -0.27; Si -1.44 -1.87 2.19; Si 2.36 0.19 -2.33; Si -2.42 0.13 -2.34; N -1.36 -0.38 3.16; Ti -2.83 0.51 1.99; Si 2.94 -0.51 2.07; N 1.66 -0.48 3.27; Si -1.01 3.07 2.12; N 0.22 2.19 3.21; Ti 1.82 2.81 2.12; Si 2.25 -2.59 -2.39; N -0.21 -2.96 2.96; Ti 2.25 2.87 -2.36; Si -2.51 -2.71 -2.33; Si 2.00 -3.87 -0.33; Ti -2.46 2.88 -2.32; Ti 0.12 -1.18 4.36; Si 4.59 0.11 -0.13; N -2.54 2.41 3.00; Si 3.18 -3.07 1.52; Si -0.05 -4.03 -2.40; Si -4.70 0.06 -0.12; Ti 1.09 0.77 -4.53; Ti -1.15 1.32 4.41; Si -1.33 -0.59 -4.52; Si -2.32 -4.18 -0.19; Si 2.27 4.25 -0.08; Si -0.07 4.26 -2.35; Ti 1.66 1.19 4.42; Si -2.52 4.20 -0.01; Si -3.54 -3.14 1.47; N 3.25 1.95 3.24; N -2.87 -2.71 3.11; Si 1.11 -1.93 -4.52; Si -0.28 -4.60 2.22; Si -1.33 2.15 -4.54; Ti 4.64 -1.27 -2.30; N -4.24 -0.02 3.23; Si 4.60 1.44 -2.30; N 2.90 -3.11 3.26; Ti -2.89 -1.02 4.45; N 4.36 -0.65 3.17; Ti -0.05 -5.43 -0.20; Ti 4.65 2.86 -0.15; Ti -4.83 -1.28 -2.34; Si -4.86 1.45 -2.25; Si 4.88 -2.66 -0.15; Si -0.23 5.56 -0.31; Ti 2.98 -1.45 4.52; Si -3.99 3.28 2.22; N -1.04 4.73 2.97; Si 3.42 -0.62 -4.49; N 0.18 0.43 5.67; Ti -4.91 2.88 -0.10; Si -5.06 -2.63 -0.19; Ti -1.29 -3.32 -4.52; Si 1.04 3.55 -4.49; Ti -3.68 0.76 -4.45; Ti 0.74 5.44 1.97; N 1.91 4.47 3.24; Si 4.68 2.67 2.34; Ti 0.41 3.80 4.54; Ti 1.38 -3.77 4.43; Ti -1.59 -3.68 4.49; Si -3.60 -1.96 -4.50; Si 3.50 2.18 -4.50; N -1.43 -1.97 5.64; N 1.43 -2.16 5.68; Ti -4.06 1.58 4.54; N -2.68 0.64 5.69; N 1.18 -5.37 3.15; Ti -2.48 -5.41 -2.40; N -1.58 -5.32 3.22; Si 2.20 5.57 -2.32; Ti 4.49 0.97 4.55; N 3.05 0.24 5.74; N -1.09 3.03 5.70; Ti -2.44 4.01 4.57; Si 4.69 -4.00 -2.24; Ti 3.49 -3.35 -4.43; Si 1.10 -4.74 -4.48; N 1.80 2.84 5.71; Ti 3.29 3.63 4.50; Si -4.80 -4.00 -2.31; Si 4.68 4.21 -2.35; Si -3.74 3.50 -4.39; Ti -1.32 4.95 -4.44; Si 1.05 -0.63 -6.73; Ti -1.26 0.81 -6.76; Si 1.08 2.22 -6.56; Si -1.28 -1.85 -6.65; Ti -1.34 -0.32 6.89; Ti 1.56 -0.51 6.89; Si 4.59 5.42 -0.20; Ti -4.46 -3.42 4.39; N 4.79 4.22 3.29; N -5.93 -2.40 3.27; Ti -4.79 -5.43 -0.15; Ti -5.63 -0.80 4.49; Ti 0.29 2.13 6.92; N -0.16 -4.56 5.67; Ti 4.21 -4.05 4.48; N -4.32 -1.78 5.72; Ti -5.94 -4.01 2.05; Ti 3.44 4.92 -4.46; Si -3.70 -4.69 -4.50; Ti -0.06 -2.90 6.93; Ti 1.08 -3.35 -6.68; Ti 3.43 0.77 -6.70; Si -1.30 3.57 -6.54; N 4.33 -2.39 5.75; Si -1.21 -6.04 -4.50; Si -3.74 -0.65 -6.64; N -4.62 -5.19 3.26; N -3.94 3.28 5.72; Si 3.47 -2.00 -6.59; Ti -2.57 2.33 6.96; Si -3.64 2.23 -6.51; N -3.08 -4.36 5.69; Ti 2.07 6.10 4.47; N 4.69 2.63 5.76; N 2.71 -4.77 5.68; Ti 3.18 1.90 6.99; N 0.53 5.46 5.71; Ti -2.94 -2.69 6.94; Ti -3.17 -5.98 4.42; Ti 2.83 -3.10 6.94; Si 5.78 3.54 -4.46; Ti -4.19 -0.09 6.98; Si 3.37 3.52 -6.58; Ti -6.05 -3.31 -4.45; N 0.07 -1.24 8.13; Ti 6.18 5.02 2.07; Si -1.31 -4.71 -6.63; Si 4.27 6.93 1.53; Ti 4.45 -0.73 7.02; Ti 1.04 4.97 -6.65; N -1.20 1.38 8.16; Ti -3.71 -3.36 -6.74; N 1.68 1.18 8.17; Si -4.75 -6.65 2.17; Ti -0.95 4.72 6.98; N 3.45 5.25 5.73; Ti 1.92 4.51 6.99; Si -4.86 -6.82 -2.27; Ti 4.63 6.98 -2.29; N -2.80 -1.04 8.20; N 2.92 -1.43 8.23; Ti -1.67 -5.31 6.92; Ti 4.94 5.97 4.41; N 0.41 3.79 8.21; N -1.55 -3.65 8.15; Si -0.12 -0.07 -9.07; Si 5.84 2.25 -6.60; Si -0.20 -2.60 -8.73; N 1.32 -3.83 8.17; Si 2.26 1.76 -8.73; N -5.94 -4.13 5.70; Ti -0.11 2.88 -8.77; N -4.06 1.59 8.19; Si -2.59 1.82 -8.75; Ti 0.17 0.43 9.35; Ti 2.34 -1.41 -8.96; Ti -5.79 -2.48 6.97; Ti -2.59 -1.21 -8.99; N 4.56 0.96 8.23; N -2.46 4.00 8.22; Ti 4.82 4.29 6.95; Ti -6.13 -5.77 4.48; N 3.32 3.56 8.21; Si -5.98 -6.08 -4.37; Si -3.59 -6.09 -6.57; Si 5.86 6.30 -4.44; Ti -1.40 -1.99 9.38; Ti -4.54 -5.11 6.97; Si 3.49 6.34 -6.58; Ti 1.42 -2.18 9.45; Ti -2.68 0.62 9.42; Si -2.43 4.21 -8.54; Si 4.62 -0.36 -8.68; Si -4.65 0.39 -8.67; N 6.31 5.02 5.71; N 6.55 6.71 3.27; Si 2.40 -4.07 -8.74; Si 2.20 4.26 -8.71; N -4.44 -3.42 8.22; Ti 3.03 0.26 9.48; N -4.67 -6.73 5.71; Ti -1.09 3.03 9.47; Ti 1.79 2.86 9.44; N 4.21 -4.03 8.21; Si -6.10 -4.80 -6.43; Ti 5.79 4.92 -6.65; Si -2.61 -3.90 -8.98; N -6.04 -7.54 3.12; Si 4.82 -2.76 -8.64; Ti 4.54 2.85 -8.81; Ti 0.00 -5.42 -8.80; Ti 3.52 6.90 6.92; N 1.21 -0.44 -10.35; Ti -4.87 2.96 -8.75; N 2.02 6.16 8.20; Ti -0.15 -4.56 9.41; Si -0.17 5.72 -8.77; N -1.45 -0.32 -10.42; Ti -4.28 -1.75 9.51; Si -5.41 -2.94 -8.68; Ti 4.29 -2.38 9.48; N -3.17 -6.03 8.23; N 0.29 2.07 10.49; Ti -3.97 3.26 9.45; Ti -3.07 -4.34 9.41; N 6.20 3.32 8.23; N -0.29 -2.96 -10.46; Ti 4.70 2.64 9.47; Ti 2.70 -4.76 9.42; Ti 0.54 5.45 9.45; N 2.97 1.91 -10.36; N -1.21 4.68 -9.90; N 2.52 -3.12 -10.31; N -2.82 2.23 -10.48; N -3.04 -2.78 -10.34; N 4.09 -0.67 -10.37; N -4.35 -0.15 -10.32; N 4.93 5.96 8.19; Ti -4.91 -5.41 -8.60; Ti 3.42 5.24 9.42; Si 4.54 5.48 -8.82; N -1.93 -5.33 -9.94; N 1.69 4.50 -10.42; Ti -5.98 -7.47 -6.48; Si 5.76 7.62 -6.53; Ti 6.43 6.69 6.95; N -6.05 -5.80 8.26; Ti -6.16 -7.46 6.98; Ti -5.96 -4.12 9.52; N 4.58 4.37 -10.30; N -6.01 -2.38 -10.26; Ti 6.34 5.01 9.47; Ti -4.72 -6.73 9.52; N -4.76 -5.10 -10.50; N 3.53 6.91 10.50; N 6.18 6.64 -10.51; N -6.52 -7.53 -10.27"}, "notes_on_the_results": {"doubts": ["The clean interface is only metastable. "]}, "run_times": ["relaxations with the learned potential PET-MAD, which propose the guest's sites, 3 runs (96 to 253 atoms): 51 to 2,600 s each on 16 vCPUs (AMD EPYC, Intel Xeon).", "r²SCAN relaxation, 2 runs (96 atoms): 71 to 296 s each on 8 vCPUs (AMD EPYC, Intel Xeon).", "r²SCAN single point, with a search for lower electronic states, in the DFT code, 2 runs (96 atoms): 318 to 926 s each on 8 vCPUs (AMD EPYC, Intel Xeon).", "PBEsol stresses of the perfect crystal, for its lattice, in the DFT code (6 atoms): 76 s on 16 vCPUs (AMD EPYC).", "PBEsol single point, with a search for lower electronic states, in the DFT code, 2 runs (96 atoms): 182 to 199 s each on 8 vCPUs (AMD EPYC).", "RPBE stresses of the perfect crystal, for its lattice, in the DFT code (6 atoms): 59 s on 16 vCPUs (AMD EPYC).", "RPBE single point, with a search for lower electronic states, in the DFT code, 2 runs (96 atoms): 148 to 330 s each on 8 vCPUs (AMD EPYC, Intel Xeon).", "r²SCAN relaxation, 2 runs (253 atoms): 16 to 58 s each on one H200.", "r²SCAN relaxation, 11 runs (253 atoms): 363 to 1,006 s each on 16 vCPUs (AMD EPYC, Intel Xeon).", "r²SCAN single point, with a search for lower electronic states, in the DFT code (253 atoms): 701 s on 32 vCPUs (AMD EPYC).", "r²SCAN single point, with a search for lower electronic states, in the DFT code, 13 runs (253 atoms): 57 to 179 s each on one H100.", "PBEsol single point, with a search for lower electronic states, in the DFT code, 5 runs (253 atoms): 47 to 68 s each on one H100.", "PBEsol single point, with a search for lower electronic states, in the DFT code, 2 runs (253 atoms): 36 to 53 s each on one H200.", "RPBE single point, with a search for lower electronic states, in the DFT code, 5 runs (253 atoms): 33 to 81 s each on one H100.", "RPBE single point, with a search for lower electronic states, in the DFT code, 2 runs (253 atoms): 35 to 61 s each on one H200.", "r²SCAN relaxation, 22 runs (253 atoms): 66 to 214 s each on one H100.", "r²SCAN single point, with a search for lower electronic states, in the DFT code (253 atoms): 93 s on one H200."]}